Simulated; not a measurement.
{"formula": "La3Pt4In4", "space_group": "Immm", "property": "Bader charges", "method": {"name": "r²SCAN, with Bader's analysis of the density", "program": "our DFT code", "known_error": "In our tests on over 100 crystals, our DFT code's and VASP's mean charges of an element differed by 0.01 e in the median, and by about 0.3 e at most, in perchlorates, where our DFT code's match a calculation with all the electrons."}, "notes": ["Sites are numbered by element in the order of the structure's list, and are given only where an element's atoms differ by 0.05 e or more.", "A Bader charge is not an oxidation state: in a salt it's usually smaller, and in an alloy it also counts how the atoms share the space.", "Our own script averages the atoms' charges, and gives any maximum of the density on a bond between two like atoms of a non-metal or metalloid to those atoms.", "Electrons between the atoms, as in an electride, count as an atom's unless the density has a maximum there.", "The values leave out spin–orbit coupling."], "values": {"mean_charges_e": {"La": 1.57, "Pt": -1.53, "In": 0.35}, "charges_of_unlike_sites_e": {"La1": 1.64, "La2": 1.54}, "mean_basin_volumes_Å3": {"La": 21.9, "Pt": 27.6, "In": 20.2}}, "structure": {"cell": {"a": 4.168, "b": 8.027, "c": 15.343}, "sites": [["La", "2a", 0, 0, 0], ["La", "4j", 0.5, 0, 0.3853], ["Pt", "4h", 0, 0.2124, 0.5], ["Pt", "4i", 0, 0, 0.2306], ["In", "8l", 0, 0.3046, 0.3257]], "relaxed_in": "r²SCAN", "starting_structure": "a calculated one from the Alexandria database"}, "ground_state": {"method": "r²SCAN", "program": "our DFT code", "energy_above_hull_meV_per_atom": 0, "magnetic_order": "none"}, "run_times": {"this_property": ["Our DFT code, r²SCAN single point with Bader charges (11 atoms, 384 k-points): 14 s on 16 vCPUs (AMD EPYC)."]}}